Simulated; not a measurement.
{"formula": "LaCu2GeP", "space_group": "P4/nmm", "property": "optical response and colour of a metal", "method": {"name": "r²SCAN", "program": "dft", "known_error": "In our tests on 21 metals, its reflectance near 633 nm missed the measured one by 4 percentage points in the median, but by 19 to 28 in copper, TiN and AuAl₂, and in an earlier test by 38 in VN."}, "notes": ["The spectrum is that of independent particles, without local fields or spin–orbit coupling. The free electrons' damping isn't calculated, but taken as 0.1 eV. The transitions between bands are smeared by 0.1 eV, and their lifetimes, which would smooth peaks and dips, are left out.", "A reflectance is a flat surface's at normal incidence, and the colour is that of its mirror reflection in daylight. They and ε are means over polarisations. The film is free-standing and has that mean ε, and the sunlight is AM1.5G. The sphere is far smaller than the wavelength, and a value for a range is a mean over photon energy. The dip is the lowest clear local minimum from 390 to 750 nm, and its place is only rough.", "r²SCAN puts the filled d bands of Cu too high, so any transitions from them begin too low, in a true metal by some tenths of an eV. r²SCAN misplaces the f levels of La, so the transitions from or to them are unreliable.", "The lowest plasmon is taken as the first energy at which ε₁ rises through zero with an ε₂ under 2, or under 5 if that zero is sharp. The strongest peak of energy loss can lie far higher. Over 8 eV ε₁ often grazes zero, so the plasmon can be many eV wide, and another zero could have counted. Its energy hasn't been tested against measurement."], "values": {"unscreened_plasma_energy_of_free_electrons_eV": 3.25, "least_unscreened_plasma_energy_over_polarisations_eV": 1.09, "polarisation_of_plasmon_and_onset": "across c", "lowest_plasmon_eV": 14.93, "interband_onset_eV": null, "reflectance_percent": {"450 nm": 50, "550 nm": 49, "633 nm": 46, "650 nm": 46}, "permittivity_at_633_nm": {"ε1": 8.2, "ε2": 17}, "dip_in_reflectance": {"wavelength_nm": 660, "reflectance_percent": 46}, "interband_ε2": {"0.5 eV": 27, "0.75 eV": 20, "1 eV": 21, "1.25 eV": 18, "1.5 eV": 18, "2 eV": 17, "3 eV": 15, "5 eV": 8.5}, "colour_CIELAB": {"L*": 75, "a*": -3, "b*": -2, "C*": 3}, "sunlight_absorbed_by_an_opaque_piece_percent": 47, "daylight_through_a_10_nm_film_percent": 23, "width_of_hyperbolic_range_eV": 0.31, "absorption_of_a_small_sphere_in_water_um2_per_um3": {"400 to 700 nm": 13, "700 to 1350 nm": 6.0}, "mean_interband_ε2_from_800_to_2500_nm": 20}, "structure": {"origin_choice": 2, "cell": {"a": 4.164, "c": 9.934}, "sites": [["La", "2c", 0.25, 0.25, 0.2425], ["Cu", "2a", 0.75, 0.25, 0], ["Cu", "2c", 0.25, 0.25, 0.6364], ["Ge", "2b", 0.75, 0.25, 0.5], ["P", "2c", 0.25, 0.25, 0.8703]], "relaxed_in": "r²SCAN", "starting_structure": "a guess, made by putting other elements into another crystal's structure, and relaxing or resizing it with learned potentials"}, "ground_state": {"method": "r²SCAN", "program": "dft", "energy_above_hull_meV_per_atom": 0, "magnetic_order": "none"}, "notes_on_the_results": {"notes": ["The free electrons' plasma energy is 3.25 eV (3.9 across c and 1.1 along c). The plasmon is given for light polarised across c, where the crystal conducts best. That polarisation's ε₁ first rises through zero at 1.48 eV, but with an ε₂ of 17 that is too damped to count as a plasmon. The lowest zero that is sharp, or has little loss, is the plasmon at 14.93 eV.", "Up to 8 eV, the mean ε₂ of the transitions between bands has a local peak of 20 at 2.4 eV. For light polarised across c, the ε₂ of the transitions between bands is already over 1 at 0.3 eV, the lowest energy that is looked at, so no onset is given. A clear window, in which it stays under 1 just above the plasmon, is looked for only where the plasmon lies under 5 eV.", "At 633 nm, depending on the polarisation, it reflects 44% across c and 51% along c, a contrast of 7 points.", "The absorption of a small sphere of it in water has no strong, clear peak between 0.5 and 5 eV, but rises to 53 μm² per μm³ by 5 eV. The sphere's plasmon needs ε₁ near −3.5 and a small ε₂.", "From 0.39 eV to 0.70 eV the crystal is hyperbolic: ε₁ is negative for one polarisation and positive for another, and in both larger in size than ε₂. The loss matters least at 0.50 eV, where ε is −89 + 47i across c and 18 + 9.6i along c. Its lower end is set by the positive ε₁, and just beyond it ε is 14 + 15i along c. Its upper end is set by the negative ε₁, and just beyond it ε is −29 + 30i across c."]}, "run_times": {"this_property": ["r²SCAN single point with independent-particle optics (10 atoms, 384 k-points, 192-point k-mesh for the optics, 145 bands, k·p interpolation between the k-points): 94 s on 4 vCPUs (AMD EPYC)."]}}